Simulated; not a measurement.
{"formula": "BaSrAmSbO6", "space_group": "P-1", "property": "relaxed structure and formation energy", "method": {"name": "r²SCAN", "program": "dft", "known_error": "On compounds of Pa to Cm in our tests, with or without rVV10, it missed over 50 measured formation enthalpies by 0.07 to 0.08 eV per atom and 147 volumes by 2.2% on average."}, "notes": ["DFT took every step of the relaxation. No distortion of lower symmetry was looked for, except any that an order of spins or orbitals brings, so the crystal may be unstable against one.", "The values with spin–orbit coupling rest on a further run, with no atom moved and the spins started along c. All the others leave it out. With Pa to Cm we haven't tested the coupling's effect on the formation energy against measurement, and it can differ much between functionals and between programs.", "The hull is built from a list of measured and predicted phases of these elements, in the same method. Most of those were relaxed by a learned potential and then loosely by DFT, which in a few left the potential's cell as it was.", "In our tests the cohesive energies of Th to Cm missed by up to 1 eV per atom.", "The density takes Am's mass number as 243.", "A label such as Am1 counts that element's sites, in the structure's order.", "Nearly all the compounds of Am from which the hull is built are copies of like elements' compounds, so a missing competing phase is likelier than usual.", "A partly filled 5f shell has several states in r²SCAN, and a calculation can end in one that is up to 0.1 eV per atom above the lowest, with another gap and another ranking of the magnetic orders. In our tests against measurement, r²SCAN bound trivalent americium too weakly, by about 0.8 eV for each Am atom, and tetravalent by 0.4. So it can make americium divalent where it really isn't.", "The moments on americium are the spins alone, without the orbital moment. In trivalent americium, the usual kind, the orbital moment cancels the spin, so americium may really have no moment.", "Americium has no stable isotope, so this crystal is radioactive.", "Its two gaps alone don't show whether spin–orbit coupling has inverted the bands.", "With spin–orbit coupling a gap in r²SCAN is usually too narrow, unless the bands are inverted, so it needn't be nearer the real one than the gap without.", "r²SCAN can choose the wrong magnetic order, or give one to a crystal that really has none."], "structure": {"cell": {"a": 6.017, "b": 5.99, "c": 8.449, "alpha": 90.36, "beta": 90.61, "gamma": 90.09}, "sites": [["Ba", "2i", 0.0041, 0.5163, 0.7489], ["Sr", "2i", 0.4924, 0.0269, 0.7526], ["Am", "1a", 0, 0, 0], ["Am", "1h", 0.5, 0.5, 0.5], ["Sb", "1b", 0, 0, 0.5], ["Sb", "1e", 0.5, 0.5, 0], ["O", "2i", 0.0801, -0.0001, 0.2696], ["O", "2i", 0.2137, 0.2507, 0.5377], ["O", "2i", 0.2419, 0.2931, 0.9749], ["O", "2i", 0.2502, 0.789, 0.5436], ["O", "2i", 0.305, 0.765, 0.9553], ["O", "2i", 0.4412, 0.5372, 0.2308]], "relaxed_in": "r²SCAN", "before_relaxation": {"source": "a guess, made by putting other elements into another crystal's structure, with its cell estimated from like compounds, by learned potentials and a fit to DFT's volumes", "space_group": "P-1", "cell": {"a": 5.992, "b": 5.993, "c": 8.462, "alpha": 90.27, "beta": 90.23, "gamma": 90.23}, "sites": [["Ba", "2i", 0.0038, 0.5171, 0.7499], ["Sr", "2i", 0.4955, 0.0283, 0.752], ["Am", "1a", 0, 0, 0], ["Am", "1h", 0.5, 0.5, 0.5], ["Sb", "1b", 0, 0, 0.5], ["Sb", "1e", 0.5, 0.5, 0], ["O", "2i", 0.0727, 0.0002, 0.2676], ["O", "2i", 0.208, 0.2588, 0.5311], ["O", "2i", 0.2403, 0.2921, 0.9758], ["O", "2i", 0.2615, 0.7962, 0.5393], ["O", "2i", 0.3007, 0.7663, 0.9632], ["O", "2i", 0.4479, 0.5305, 0.233]]}}, "values": {"formation_energy_eV_per_atom": -2.72, "energy_above_hull_meV_per_atom": 13, "cohesive_energy_eV_per_atom": 5.29, "band_gap_eV": 0.45, "gap_is_direct": false, "least_direct_gap_eV": 0.59, "density_g_per_cm3": 7.48, "volume_Å3_per_atom": 15.22, "magnetic_order": "ferromagnetic", "kind_of_order_is_decided_in_this_method": true, "net_moment_μB_per_formula_unit": 6.0, "formation_energy_with_spin_orbit_eV_per_atom": -2.734, "band_gap_with_spin_orbit_eV": 0.29, "dimensions_of_bonding": 3, "is_polar": false, "nearest_neighbours_Å": {"Sb–O": 1.99, "Am–O": 2.29, "Sr–O": 2.59, "Ba–O": 2.7}, "neighbours": {"Ba": "9 O at 2.70 to 3.14 Å [2 more O at 3.36 to 3.41 Å]", "Sr": "12 O at 2.59 to 3.46 Å [distorted SrO₁₂ cuboctahedron]", "Am1 and Am2": "6 O at 2.29 to 2.35 Å [AmO₆ octahedron, angles 84 to 96°]", "Sb1 and Sb2": "6 O at 1.99 to 2.01 Å [SbO₆ octahedron]", "O1 and O3": "1 Sb at 1.99 to 2.01 Å, 1 Am at 2.29 to 2.32 Å, 1 Sr at 2.59 to 2.89 Å and 2 Ba at 2.73 to 3.14 Å", "O2": "1 Sb at 2.00 Å, 1 Am at 2.30 Å, 2 Ba at 2.71 and 3.08 Å and 1 Sr at 2.81 Å", "O4 and O5": "1 Sb at 2.00 to 2.01 Å, 1 Am at 2.32 to 2.35 Å, 2 Sr (1 at 2.59 to 2.68 and 1 at 3.00 to 3.16 Å) and 1 Ba at 2.82 to 2.90 Å", "O6": "1 Sb at 2.00 Å, 1 Am at 2.31 Å, 2 Sr at 2.64 and 3.41 Å and 1 Ba at 2.70 Å"}, "shortest_distances_of_other_pairs_Å": {"Sr–Sb": 3.51, "Sr–Am": 3.56, "Ba–Am": 3.58, "Ba–Sb": 3.59}, "lowest_mixture_of_other_formulas": [{"formula": "Ba2AmSbO6", "space_group": "R-3", "share_of_atoms": 0.5, "formation_energy_eV_per_atom": -2.737, "structure_is_by_analogy": true}, {"formula": "Sr2AmSbO6", "space_group": "P2_1/c", "share_of_atoms": 0.5, "formation_energy_eV_per_atom": -2.73, "structure_is_by_analogy": true}], "energy_above_that_mixture_meV_per_atom": 13}, "notes_on_the_results": {"notes": ["Through its 9 O, Ba shares faces with 3 Sr, 1 Am and 1 Sb, edges with 2 Ba, 1 Sr, 3 Am and 3 Sb, and corners with 2 Ba and 6 Sr. Through its 12 O, Sr shares faces with 3 Ba, 2 Sr, 4 Am and 4 Sb, an edge with 1 Ba, and corners with 6 Ba and 4 Sr. Through its 6 O, Am1 shares faces with 2 Ba and 4 Sr, edges with 2 Ba, and corners with 6 Sb. Through its 6 O, Am2 shares faces with 4 Sr, edges with 4 Ba, and corners with 6 Sb. Through its 6 O, Sb1 shares faces with 2 Ba and 4 Sr, edges with 2 Ba, and corners with 6 Am. Through its 6 O, Sb2 shares faces with 4 Sr, edges with 4 Ba, and corners with 6 Am.", "The formation energy is relative to bcc Ba, fcc Sr (ferromagnetic in r²SCAN, unlike the real metal; the moments lower that metal by about 8 meV per Sr atom), distorted double hcp Am (antiferromagnetic in r²SCAN, unlike the real metal), rhombohedral Sb and O₂ molecules.", "Another structure of this formula, one built by analogy with a form of BaSrSmSbO₆, in space group P222, lies 5 meV per atom above the crystal, which counts as a tie, and has nearly the same volume.", "The relaxed crystal is itself among the listed phases, one built by analogy with a form of BaSrSmSbO₆.", "The band gap is indirect, from the zone-boundary point k = (0.5, 0, −0.5) to the zone-boundary point k = (0, 0.5, 0). Both edges of the gap belong to the majority spin. The least direct gap within one spin lies at the zone-boundary point k = (0, 0.5, 0). r²SCAN puts the filled 5f levels of americium too high and the empty ones too low, so the real gap may be much wider than r²SCAN's, as it was by 1.5 to 2 eV in our tests of three dioxides. Here k is in the reciprocal axes of the conventional cell."]}, "run_times": {"relaxation_and_ground_state": ["r²SCAN single point, 20 runs (spin-polarised): from 65 s (20 atoms, 64 k-points, light settings) to 42 min (80 atoms, 48 k-points) on 16 vCPUs (Intel Xeon), summing to 2.4 h.", "r²SCAN relaxation, 2 runs (spin-polarised): 7.8 min (20 atoms, 64 k-points, 8 steps) and 14 min (40 atoms, 32 k-points, 4 steps) on 16 vCPUs (Intel Xeon).", "r²SCAN single point with band energies, 4 runs (20 atoms, spin-polarised): from 69 s (36 k-points, bands at 20 k-points) to 6.7 min (192 k-points, bands at 238 k-points) on 16 vCPUs (Intel Xeon), summing to 17 min.", "r²SCAN+SOC single point with band energies, 2 runs (20 atoms, 36 k-points): 12 min (bands at 20 k-points) and 29 min (with a search for the band edges over many further k-points) on 16 vCPUs (Intel Xeon).", "Together these used 59 vCPU-hours."]}}